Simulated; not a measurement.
{"formula": "MgIrZnSi", "space_group": "P6_3mc", "property": "Mössbauer parameters", "of": {"nucleus": "193Ir"}, "method": {"name": "r²SCAN", "program": "dft", "known_error": "These runs use's own PAW data, which differ from the ground state's."}, "notes": ["Spin–orbit coupling is left out, which can move the gradients at and beside Ir. In our tests it moved some heavy elements' by next to nothing, and Bi's in Bi₂Se₃ by over half."], "values": {"sites": {"Ir": {"isomer_shift_mm_per_s": 0.67, "quadrupole_splitting_mm_per_s": -0.64, "Vzz_1e21_V_per_m2": -4.13, "asymmetry": 0, "Vzz_axis": "along c"}}}, "structure": {"cell": {"a": 4.101, "c": 8.492}, "sites": [["Mg", "2b", "1/3", "2/3", 0], ["Ir", "2b", "1/3", "2/3", 0.3255], ["Zn", "2b", "1/3", "2/3", 0.6554], ["Si", "2a", 0, 0, 0.3139]], "relaxed_in": "r²SCAN", "starting_structure": "a calculated one from the Open Quantum Materials Database"}, "ground_state": {"method": "r²SCAN", "program": "dft", "energy_above_hull_meV_per_atom": 0, "magnetic_order": "none"}, "notes_on_the_results": {"notes": ["The parameters are for atoms at rest. Velocities are for the γ ray of 73 keV. The splitting has the sign of eQVzz, for the ground level's tabulated quadrupole moment Q of +751 mb (Stone, IAEA, INDC(NDS)-0833, 2021).", "By Löwdin's projections in the DFT code, Ir's d orbitals hold 8.42 electrons, and dxy + dx²−y² − (dxz + dyz)/2 − dz² is −0.12, with z along the axis of Vzz. These counts move charge from anions to cations, so they compare only between sites with like neighbours, and to about 0.03 electron. A positive imbalance makes Vzz more positive, but uneven p orbitals, which aren't counted, often outweigh it.", "The isomer shift is against Ir metal, from the density at the nucleus by a straight line that is fitted to the measured shifts of 7 sites. So few sites make the known error itself unsure, and five of them are complex ions, which we calculated in salts of our own choice."]}, "run_times": {"this_property": ["r²SCAN single point with electric field gradients (8 atoms, 4,000 k-points): 2.3 min on 4 vCPUs (Intel Xeon).", "r²SCAN single point with electric field gradients on a coarser k-mesh as a check (8 atoms, 2,048 k-points): 78 s on 4 vCPUs (Intel Xeon).", "r²SCAN single point (8 atoms, 864 k-points): 25 s on 4 vCPUs (AMD EPYC).", "Together these used 16 vCPU-minutes."]}}